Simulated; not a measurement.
{"formula": "Sc2Mg2Ag3", "space_group": "R-3m", "property": "plasma frequency and Fermi velocity", "method": {"name": "r²SCAN", "program": "The DFT code and BoltzTraP2 26.3.1", "known_error": "In our tests on 28 metals, its plasma frequencies missed the measured ones by 13% in the median and were mostly too high, most of all in the magnets Fe and FeSn, at 1.7 and 2.6 times the measured."}, "notes": ["BoltzTraP2 interpolated the bands from 1175 irreducible k-points. The sums over the Fermi surface are at 300 K, without spin–orbit coupling. The plasma frequency is Drude's, unscreened. All electrons are taken to have one mean free path λ, which isn't calculated. Correlations that make electrons heavier are left out."], "values": {"plasma_frequency_eV": 3.39, "rms_fermi_velocity_1e5_m_per_s": 4.31, "resistivity_times_mean_free_path_1e-16_ohm_m2": 19.5, "lowest_plasma_frequency_eV": 3.1, "highest_plasma_frequency_eV": 3.91, "resistivity_times_mean_free_path_along_best_axis_1e-16_ohm_m2": 15.0, "resistivity_times_mean_free_path_along_worst_axis_1e-16_ohm_m2": 23.0}, "structure": {"cell": {"a": 4.826, "c": 21.363}, "sites": [["Sc", "6c", 0, 0, 0.3893], ["Mg", "6c", 0, 0, 0.1316], ["Ag", "3a", 0, 0, 0], ["Ag", "6c", 0, 0, 0.2573]], "relaxed_in": "r²SCAN", "starting_structure": "a calculated one from the Alexandria database"}, "ground_state": {"method": "r²SCAN", "program": "dft", "energy_above_hull_meV_per_atom": 68, "magnetic_order": "none"}, "notes_on_the_results": {"notes": ["The plasma frequency is 3.10 eV in the ab plane and 3.91 along c, with a root mean square of 3.39. On their own k-mesh, these sums have 0.49 states per eV and atom at the Fermi level.", "The resistivity times λ is 23.0 × 10⁻¹⁶ Ω m² in the ab plane and 15.0 along c, with a harmonic mean of 19.5."]}, "run_times": {"this_property": ["r²SCAN single point with band energies, 2 runs (7 atoms, 320 k-points): 7 s (bands at 58 k-points) and 11 s (bands at 168 k-points) on 4 vCPUs (AMD EPYC).", "r²SCAN single point with band energies, 5 runs (7 atoms, 320 k-points): from 9 s (bands at 396 k-points) to 16 s (bands at 1,175 k-points) on 16 vCPUs, summing to 62 s.", "BoltzTraP2, band interpolation and Boltzmann transport, 4 runs (7 atoms): from 4 s (4 bands, 168 irreducible k-points) to 10 s (4 bands, 1,175 irreducible k-points) on 4 vCPUs (Intel Xeon), summing to 24 s.", "Together these used 19 vCPU-minutes."]}}